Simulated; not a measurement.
{"formula": "Tc2N", "space_group": "P6_3/mmc", "property": "Bader charges", "method": {"name": "r²SCAN, with Bader's analysis of the density", "program": "our DFT code", "known_error": "In our tests on over 100 crystals, our DFT code's and VASP's mean charges of an element differed by 0.01 e in the median, and by about 0.3 e at most, in perchlorates, where our DFT code's match a calculation with all the electrons."}, "notes": ["A Bader charge is not an oxidation state: in a salt it's usually smaller, and in an alloy it also counts how the atoms share the space.", "Our own script averages the atoms' charges, and gives any maximum of the density on a bond between two like atoms of a non-metal or metalloid to those atoms.", "Electrons between the atoms, as in an electride, count as an atom's unless the density has a maximum there."], "structure": {"cell": {"a": 2.82, "c": 9.696}, "sites": [["Tc", "4f", "1/3", "2/3", 0.6075], ["N", "2c", "1/3", "2/3", 0.25]], "relaxed_in": "r²SCAN", "starting_structure": "a calculated one from the Materials Project"}, "values": {"mean_charges_e": {"Tc": 0.62, "N": -1.24}, "mean_basin_volumes_Å3": {"Tc": 12.5, "N": 8.4}}, "ground_state": {"method": "r²SCAN", "program": "our DFT code", "energy_above_hull_meV_per_atom": 0, "magnetic_order": "none"}, "run_times": {"this_property": ["Our DFT code, r²SCAN single point with Bader charges (6 atoms, 1,620 k-points): 15 s on 4 vCPUs (Intel Xeon)."]}}